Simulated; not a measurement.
{"formula": "GdBi3O4Cl4", "space_group": "Pmm2", "property": "orbital make-up of the electronic states", "method": {"name": "r²SCAN+rVV10, with Löwdin's projections of the states", "program": "our DFT code", "known_error": "In our tests on 61 crystals, our DFT code and VASP agreed within 0.05 eV on a centre and 1 point on a share nine times in ten, but another choice of orbitals often changes a share by 10 to 60% of itself, and typically moves a centre by 0.1 eV, or by 0.3 for an early metal's d and 0.7 for a metal's p."}, "notes": ["Our DFT code projects the states on free atoms' orbitals, made orthogonal by Löwdin's method, and our own script averages over energy, so counts and shares are approximate.", "A shell's centre is the mean energy of the middle 80% of its filled states, over all its element's atoms, and its marks are the means around their 10% and 90% points. Its count includes its share of the bonds, so a formally empty shell has one too.", "What a shell has below the lowest energy that is counted, as in the 2s bands of N, O and F, is left out, so its count can be short.", "r²SCAN puts Gd's filled 4f states about 3 eV too high, and its empty ones too low.", "Energies are from the valence-band top, and states are counted down to −12 eV, or −17 for Bi 6s. A shell may have gaps between its marks, so its centre is a mean and needn't be a level. Weight in a distant band can pull a mark far out, and the centre too.", "The shares of the highest filled and the lowest empty state are means over any states that are degenerate with them. Those within 0.3 eV can differ, since a flatter band nearby can outweigh that state.", "The rest of the states lies in shells that aren't named, such as most elements' outer s, or in no orbital, as between the atoms. Most metals' empty p shells aren't projected on, so their neighbours' counts and shares take in part of that weight.", "The d shell of Gd is wide enough to take in part of the neighbours' states, so its weight in the filled states can be too high.", "These states are calculated without spin–orbit coupling, which would split Bi 6p and Gd 4f.", "The remaining notes are on the crystal's structure and ground state.", "Without spin–orbit coupling, a wide gap in r²SCAN+rVV10 of an oxide of Bi is typically within about 10% of the measured edge of absorption.", "With spin–orbit coupling a gap in r²SCAN+rVV10 is usually too narrow, so it needn't be nearer the real one than the gap without.", "r²SCAN+rVV10 can choose the wrong magnetic order, or give one to a crystal that really has none."], "caution": "The crystal's structure or ground state is in some doubt; see the notes after the results.", "values": {"filled_shells": {"Gd 5d": {"electrons_per_atom": 1.2, "centre_eV": -2.58, "lower_mark_eV": -4.5, "upper_mark_eV": -1.1}, "Gd 4f": {"electrons_per_atom": 7.1, "centre_eV": -2.97, "lower_mark_eV": -3.2, "upper_mark_eV": -2.5}, "Bi 6s": {"electrons_per_atom": 1.8, "centre_eV": -8.01, "lower_mark_eV": -9.8, "upper_mark_eV": -0.8}, "Bi 6p": {"electrons_per_atom": 1.3, "centre_eV": -3.32, "lower_mark_eV": -4.7, "upper_mark_eV": -1.2}, "O 2p": {"electrons_per_atom": 4.9, "centre_eV": -2.37, "lower_mark_eV": -5.4, "upper_mark_eV": -0.7}, "Cl 3p": {"electrons_per_atom": 5.5, "centre_eV": -1.69, "lower_mark_eV": -3.5, "upper_mark_eV": -0.6}}, "shares_within_0.3_eV_of_the_valence_band_top_percent": {"Cl 3p": 43, "O 2p": 36, "Bi 6s": 16, "Bi 6p": 4, "Gd 4f": 1, "the rest": 1}, "shares_within_0.3_eV_of_the_conduction_band_bottom_percent": {"Bi 6p": 77, "O 2p": 3, "Cl 3p": 2, "Bi 6s": 1, "Gd 5d": 1, "the rest": 15}, "shares_of_the_highest_filled_state_percent": {"Cl 3p": 46, "O 2p": 32, "Bi 6s": 16, "Bi 6p": 4, "the rest": 1}, "shares_of_the_lowest_empty_state_percent": {"Bi 6p": 80, "Bi 6s": 2, "Gd 5d": 1, "O 2p": 1, "the rest": 16}}, "structure": {"cell": {"a": 3.874, "b": 7.789, "c": 7.279}, "sites": [["Gd", "1a", 0, 0, 0], ["Bi", "1b", 0, 0.5, 0.0117], ["Bi", "2h", 0.5, 0.2466, 0.3459], ["O", "1c", 0.5, 0, 0.1792], ["O", "1d", 0.5, 0.5, 0.175], ["O", "2g", 0, 0.2533, 0.1755], ["Cl", "1a", 0, 0, 0.5387], ["Cl", "1b", 0, 0.5, 0.5359], ["Cl", "2h", 0.5, 0.2296, 0.8302]], "relaxed_in": "r²SCAN+rVV10", "starting_structure": "a calculated one, made by putting other elements into a structure from the Materials Project or the Crystallography Open Database and relaxing it with the learned potential PET-OMat"}, "ground_state": {"method": "r²SCAN+rVV10", "program": "our DFT code", "energy_above_hull_meV_per_atom": 0, "magnetic_order": "antiferromagnetic"}, "notes_on_the_results": {"notes": ["The remaining notes are on the crystal's structure and ground state.", "The crystal's strongest bonds, judged by their lengths, formed layers before its relaxation, and now form a three-dimensional network."]}, "run_times": {"this_property": ["Our DFT code, r²SCAN+rVV10 single point with density of states (24 atoms, 4×4×4 k-mesh, 392-point k-mesh for the density of states, spin-polarised): 3.5 min on 16 vCPUs (Intel Xeon)."]}}